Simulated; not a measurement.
{"formula": "Sr3O(CO4)", "space_group": "I4/mcm", "property": "refractive index and optical absorption", "method": {"name": "r²SCAN by independent particles, moved to HSE06's gap, without excitons, local fields, phonons or spin–orbit coupling", "program": "dft", "known_error": "In our tests on 54 crystals with direct gaps over 1.2 eV, it missed the refractive index measured below the gap by 3% on average, while Abbe numbers were about a quarter too high, and absorption near the edge was often only half the measured."}, "notes": ["The onsets share the error of HSE06's gap. In our tests on 19 crystals other than halides to which it gave over 6 eV, HSE06 missed the measured gap, mostly an edge of absorption, by 0.65 eV on average, and was usually too narrow.", "Coordinates of k are in the reciprocal axes of the conventional cell.", "The remaining notes are on the crystal's structure and ground state.", "The gap in r²SCAN is typically 20 to 30% too narrow, by our tests."], "structure": {"cell": {"a": 6.816, "c": 10.023}, "sites": [["Sr", "4a", 0, 0, 0.25], ["Sr", "8h", 0.1814, 0.6814, 0], ["C", "4b", 0, 0.5, 0.25], ["O", "4c", 0, 0, 0], ["O", "16l", 0.1182, 0.6182, 0.3328]], "relaxed_in": "r²SCAN", "starting_structure": "a guess, made by putting other elements into a known structure and scaling its cell"}, "values": {"refractive_index_at_long_wavelengths": 1.79, "electronic_permittivity": 3.2, "refractive_index_at_589_nm": 1.81, "birefringence_at_long_wavelengths": 0.001, "birefringence_at_589_nm": 0.001, "abbe_number": 60, "onset_of_direct_absorption_at_1_per_μm_eV": 6.87, "onset_above_band_gap_eV": 0.29, "onset_of_direct_absorption_at_10_per_μm_eV": 7.19, "direct_absorption_at_589_nm_per_μm": 0, "efficiency_of_an_ideal_solar_cell_0.5_μm_thick_by_direct_absorption_percent": 0.0}, "ground_state": {"method": "r²SCAN", "program": "dft", "energy_above_hull_meV_per_atom": 71, "magnetic_order": "none"}, "notes_on_the_results": {"notes": ["Every transition is moved up by 1.13 eV, which makes the least direct gap 6.60 eV, as in HSE06. The band gap in HSE06 is 6.58 eV, and without phonons nothing is absorbed between the two.", "The transition across r²SCAN's least direct gap, at the zone-boundary point k = (0, 0, 1), is forbidden or nearly so: its Kane energy 2|p|²/m is under 0.01 eV. The first transition at that point whose mean Kane energy is 1 eV or more lies 1.07 eV higher.", "Up to 14 eV, the mean ε₂, smoothed by 0.1 eV, has a peak of 4.9 at 10.3 eV."]}, "run_times": {"this_property": ["HSE06 single point with band energies (18 atoms, 3×3×3 k-mesh, bands at 4 k-points): 14 s on 16 vCPUs (AMD EPYC).", "r²SCAN single point with independent-particle optics (18 atoms, 75 k-points, 146 bands, k·p interpolation between the k-points): 57 s on 4 vCPUs (AMD EPYC).", "r²SCAN single point with independent-particle optics (18 atoms, 75 k-points, 1 k-point for the optics, 64 empty bands): 11 s on 4 vCPUs (AMD EPYC).", "Together these used 8.3 vCPU-minutes."]}}